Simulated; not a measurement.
{"formula": "MgSO4·H2O", "space_group": "C2/c", "property": "point defect", "of": {"defect": "Sm on Mg's site"}, "method": {"name": "HSE06 supercell at one k-point, with the atoms held where r²SCAN left them after a search in PBEsol, and corrected for its size, with the 4f electrons of Sm held in the core, as many as Sm³⁺ has", "program": "VASP 6.6.1, with our DFT code for the band gap and the permittivities, and pydefect 0.10.1 for the correction", "known_error": "This sort of defect wasn't checked systematically, but donors' levels deeper than 0.1 eV were 0.3 eV from measured ones on average, and anion vacancies' 0.5 eV; any level at which the 4f shell of Sm gains or loses an electron is missing, and so is any charge that needs one."}, "notes": ["Charges from +1 to −3 were calculated, in a supercell of 90 atoms whose images lie 10.3 Å apart. There, at one mean-value k-point, away from Γ, VASP relaxed 22 defect structures with PBEsol, and then, with r²SCAN, the best at each charge that the defect held. A relaxation stops, often at its first step in the second functional, once it is predicted to gain under 4 meV more in the first or 8 meV in the second, and that gain is counted. One that runs out of steps may have up to 50 meV left. The size correction (after Kumagai and Oba) uses a static permittivity of 4.5 to 7.8 by axis.", "This Sm has its usual valence at a charge of +1, so at −1 and −3 the last electrons may be trapped on the host's atoms beside it. Only the nearest neighbours are listed, so longer bonds may be left out.", "The remaining notes are on the crystal's structure and ground state.", "The gap in r²SCAN is typically 20 to 30% too narrow, by our tests."], "caution": "Some of these results are doubtful; see the notes after them.", "structure": {"cell": {"a": 6.783, "b": 7.775, "c": 7.507, "beta": 116.09}, "sites": [["Mg", "4c", 0.25, 0.25, 0], ["H", "8f", 0.0875, 0.0439, 0.7057], ["S", "4e", 0, 0.4113, 0.25], ["O", "4e", 0, 0.8812, 0.25], ["O", "8f", 0.0259, 0.3037, 0.1013], ["O", "8f", 0.1972, 0.477, 0.8466]], "relaxed_in": "r²SCAN", "starting_structure": "a measured one from the Crystallography Open Database"}, "values": {"host_band_gap_eV": 7.67, "stable_charges": [1, -1, -3], "transition_levels": [{"charges": "+1/-1", "above_valence_band_eV": 4.79, "below_conduction_band_eV": 2.88}, {"charges": "-1/-3", "above_valence_band_eV": 5.44, "below_conduction_band_eV": 2.23}]}, "ground_state": {"method": "r²SCAN", "program": "our DFT code", "energy_above_hull_meV_per_atom": 0, "magnetic_order": "none"}, "notes_on_the_results": {"notes": ["VASP then ran HSE06 on five of the defect's structures and on the perfect cell, with the atoms held. Those are the states that were stable in r²SCAN or might become so, and the hybrid hasn't tested any other charge. The valence-band top is the perfect cell's highest level, moved by r²SCAN's step from its k-point to the true top, and the gap of 7.7 eV is HSE06's by our DFT code.", "As the Fermi level rises through the gap, the defect's charge goes from +1 to −1, then −3. (+1/−1) lies 4.79 eV above the valence-band top and 2.88 eV below the conduction-band bottom. It takes more than one electron at once (negative U), and there the charge 0 lies 1.70 eV higher. (−1/−3) lies 5.44 eV above the valence-band top and 2.23 eV below the conduction-band bottom. It takes more than one electron at once (negative U), and there the charge −2 lies 1.58 eV higher.", "Counting from the valence-band top, the study from r²SCAN's energies, in the same gap, has (+1/−1) at 4.71 eV; (−1/−3) at 5.34 eV.", "At a charge of +1, it has 6 O at 2.25 to 2.56 Å, where Mg had 6 O at 2.02 to 2.15 Å, and lies 0.4 Å off the site, and one H atom has moved 1.0 Å away from the defect's site. At a charge of −1, it has 6 O at 2.16 to 2.59 Å and 2 H at 2.27 to 2.38 Å, where Mg had 6 O at 2.02 to 2.15 Å, and lies 0.4 Å off the site, and 2 H atoms have moved 1.2 Å off their sites. At a charge of −3, it has 6 O at 2.22 to 2.42 Å and 1 H at 2.54 Å, where Mg had 6 O at 2.02 to 2.15 Å and 1 H at 2.66 Å, and lies 0.3 Å off the site, and 2 O atoms have moved 1.2 Å off their sites.", "At a charge of −3, HSE06 leaves a force of 0.8 eV/Å, net of any in the perfect cell, on an atom, so that state might gain up to some tenths of an eV by relaxing.", "At a charge of −3 at least one starting structure didn't settle, or rearranged the whole cell, and is left out. The 4f electrons of Sm are held in the core, so any band edge, level or trapping that they would bring is left out.", "HSE06 often makes so wide a gap too narrow, by a few tenths of an eV or, in the widest, by over 2 eV, so levels may lie further from one edge or both than is given, and one just inside the true gap may be missed."]}, "run_times": {"this_property": ["Our DFT code, r²SCAN single point (18 atoms, 63 k-points): 14 s on 4 vCPUs (Intel Xeon).", "Our DFT code, HSE06 single point (18 atoms, 30 k-points): 28 s on 16 vCPUs (Intel Xeon).", "Our DFT code, r²SCAN single point with band energies (18 atoms, 135 k-points, bands at 4 k-points): 21 s on 4 vCPUs (Intel Xeon).", "Our DFT code, r²SCAN DFPT Γ-point phonons, permittivity and Born charges with their ground state (18 atoms, 63 k-points, further k-points of its own for the field's response): 24 s on 16 vCPUs (AMD EPYC).", "pydefect, finite-size charge corrections, 30 runs: 2 to 4 s each on 4 vCPUs (AMD EPYC), summing to 74 s.", "Its runs, timed or not, include those on the perfect crystal, and the semilocal search for the defect's structures."]}}